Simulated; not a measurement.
{"formula": "BaCuTeF", "space_group": "P4/nmm", "property": "relaxed structure and ground state", "method": {"name": "vdW-DF3-opt2", "program": "VASP 6.6.1", "in_general": "The crystal is relaxed with density functional theory in VASP, a plane-wave PAW code, using vdW-DF3-opt2, a nonlocal van der Waals functional, with spin. DFT starts from a learned potential's guess (PET-MAD or PET-OMat) where that lies near the starting structure, and from the starting structure too where the guess goes far. A few collinear magnetic orders are tried wherever a moment survives, and the relaxation keeps the starting symmetry unless such an order lowers it. All this is at 0 K, for perfectly ordered crystals, without zero-point energy, spin–orbit coupling or a Hubbard U. VASP gives the energies, forces and stresses, and our own optimiser moves the atoms and the cell, with the stress corrected for the finite cutoff.", "caveats": ["Spin–orbit coupling, which is left out, may narrow this gap. In our tests on 257 tellurides, pooled over methods from PBE and r²SCAN to hybrids and G₀W₀, it took 0.2 eV off the gap in the median, and up to 0.6."]}, "values": {"volume_Å3_per_atom": 22.54, "density_g_per_cm3": 6.4, "formation_energy_eV_per_atom": -2.019, "band_gap_eV": 0.92, "least_direct_gap_eV": 0.92, "magnetic_order": "none"}, "structure": {"origin_choice": 2, "cell": {"a": 4.414, "c": 9.252}, "sites": [["Ba", "2c", 0.25, 0.25, 0.342], ["Cu", "2a", 0.75, 0.25, 0], ["Te", "2c", 0.25, 0.25, 0.8363], ["F", "2b", 0.75, 0.25, 0.5]], "relaxed_in": "vdW-DF3-opt2", "starting_structure": "a calculated one from the Materials Project", "before_relaxation": {"space_group": "P4/nmm", "origin_choice": 2, "cell": {"a": 4.449, "c": 9.527}, "sites": [["Ba", "2c", 0.25, 0.25, 0.3412], ["Cu", "2a", 0.75, 0.25, 0], ["Te", "2c", 0.25, 0.25, 0.8409], ["F", "2b", 0.75, 0.25, 0.5]]}}, "notes_on_the_results": {"notes": ["Relaxed BaCuTeF: space group P4/nmm, 8 atoms in the primitive cell, 22.54 Å³ per atom, 6.40 g/cm³", "Neighbours: Ba has 4 F at 2.65 Å and 4 Te at 3.53 Å [BaF₄Te₄ square antiprism]. Cu has 4 Te at 2.68 Å and 4 Cu at 3.12 Å [CuTe₄ tetrahedron]. Te has 4 Cu at 2.68 Å and 4 Ba at 3.53 Å. F has 4 Ba at 2.65 Å. The shortest Ba–Cu distance is 3.86 Å.", "Formation energy: −2.019 eV per atom, from bcc Ba (space group Im-3m), fcc Cu (space group Fm-3m), trigonal Te (space group P3_121) and F₂ molecules.", "Magnetism: no moments survive from a start with parallel spins.", "Band gap (vdW-DF3-opt2): 0.92 eV, direct, at Γ. Spin–orbit coupling, which is left out, may narrow this gap. In our tests on 257 tellurides, pooled over methods from PBE and r²SCAN to hybrids and G₀W₀, it took 0.2 eV off the gap in the median, and up to 0.6."]}, "run_times": {"this_calculation": ["VASP, vdW-DF3-opt2 single point, 3 runs (8 atoms): from 30 s (32 k-points, spin-polarised, light settings) to 62 s (128 k-points) on 16 vCPUs (Intel Xeon), summing to 2.3 min.", "The learned potential PET-OMat, finite-difference Hessian to precondition DFT's relaxation (8 atoms): 10 s on 4 vCPUs (AMD EPYC).", "VASP, vdW-DF3-opt2 relaxation (8 atoms, 64 k-points, 3 steps): 1.7 min on 16 vCPUs (Intel Xeon).", "VASP, vdW-DF3-opt2 single point with band energies (8 atoms, 100 k-points, bands at 99 k-points): 1.9 min on 16 vCPUs (Intel Xeon).", "Together these used 95 vCPU-minutes."]}}